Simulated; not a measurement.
{"series": "AlCl3F* → AlCl2F* + Cl*, on the clean faces of conductors", "what_changes": "the face", "about": "These values are gathered from the members' own records, and the series may have further members that aren't given here. A pair of members is compared in the methods that have both. The methods disagree on it if two put it in opposite orders, each by more than any stated margin, and it's otherwise too close to tell if one is within that margin. Signs are counted likewise. A percentage is null where the mean size is within the margin. Agreement between methods doesn't show that they're right.", "quantities": [{"quantity": "the reaction's energy, in eV", "methods_and_checks": ["Plane-wave PAW DFT. rev-vdW-DF2 made the structures and vibrations, from starts that learned potentials proposed, and r²SCAN+rVV10, optB88-vdW and RPBE are single points on those structures. optB88-vdW is close kin to rev-vdW-DF2, so their agreement shows little, and RPBE has no dispersion, so it binds large fragments too weakly. A star marks what is adsorbed. Each fragment is alone in its cell on a clean face, where a film that grows is crowded and rough. Energies are electronic, with no zero-point energy unless they say so. Against 9 binding energies of H, O and small molecules on Ru, Rh and Ir, derived from measurements, the mean absolute error was 0.33 eV (29% of the mean size) in rev-vdW-DF2, 0.49 (43%) in r²SCAN+rVV10, 0.33 (29%) in optB88-vdW and 0.29 (25%) in RPBE. In rev-vdW-DF2, all of them were too strong. RPBE's error is mostly that of NH₃ and two alkanes, which it binds too weakly or not at all. In rev-vdW-DF2, 7 differences between them of over 0.2 eV (0.61 on average) were 25% off, and 100% had the right sign. So rev-vdW-DF2 missed our pass mark (0.2 eV and 25%, with differences under 50% off and 85% right in sign). Trends between faces are barely tested. No measured case had a halogen, a precursor or a large ligand, or was on Mo or a compound. In all 26 whole reactions that were checked against tabulated enthalpies (of metal halides, carbonyls and RuO₄), all four methods put the way from the gaseous precursor to the film too far uphill, by a mean 1.6 to 1.9 eV a molecule (47% to 57% of the mean size). Their spread doesn't show this error, and how it's shared among the steps is unknown."], "members": [{"member": "Al₃Ta(110)", "rev-vdW-DF2": -0.1, "r²SCAN+rVV10": -0.09, "optB88-vdW": -0.12, "RPBE": -0.26}, {"member": "Al₃Ti(110)", "rev-vdW-DF2": -0.26, "r²SCAN+rVV10": -0.27, "optB88-vdW": -0.27, "RPBE": -0.41}, {"member": "D0₂₃-ZrAl₃(110)", "rev-vdW-DF2": -0.46, "r²SCAN+rVV10": -0.47, "optB88-vdW": -0.45, "RPBE": -0.59}, {"member": "IrAl(110)", "rev-vdW-DF2": -0.47, "r²SCAN+rVV10": -0.44, "optB88-vdW": -0.4, "RPBE": -0.4}, {"member": "RhAl(110)", "rev-vdW-DF2": -0.3, "r²SCAN+rVV10": -0.29, "optB88-vdW": -0.22, "RPBE": -0.19}, {"member": "RuAl(100)", "rev-vdW-DF2": 0.06, "r²SCAN+rVV10": 0.13, "optB88-vdW": 0.02, "RPBE": -0.15}, {"member": "RuAl(110)", "rev-vdW-DF2": -0.42, "r²SCAN+rVV10": -0.52, "optB88-vdW": -0.28, "RPBE": -0.27}, {"member": "γ-TiAl(110)", "rev-vdW-DF2": -0.19, "r²SCAN+rVV10": -0.16, "optB88-vdW": -0.19, "RPBE": -0.27}], "agreement": {"margin": 0.05, "all methods but RPBE": {"on_each_member's_sign": {"agree": 7, "disagree": 0, "too_close_to_tell": 1}, "on_each_pair's_order": {"agree": 22, "disagree": 1, "too_close_to_tell": 5}}, "all methods": {"on_each_member's_sign": {"agree": 7, "disagree": 1}, "on_each_pair's_order": {"agree": 16, "disagree": 4, "too_close_to_tell": 8}}, "r²SCAN+rVV10 against rev-vdW-DF2": {"on_each_member's_sign": {"agree": 8, "disagree": 0}, "on_each_pair's_order": {"agree": 24, "disagree": 0, "too_close_to_tell": 4}, "mean_difference": 0.00375, "mean_absolute_difference_as_percent_of_the_mean_size": 11.9, "mean_absolute_difference_in_changes_between_members_as_percent_of_their_mean_size": 24.2}, "optB88-vdW against rev-vdW-DF2": {"on_each_member's_sign": {"agree": 7, "disagree": 0, "too_close_to_tell": 1}, "on_each_pair's_order": {"agree": 22, "disagree": 0, "too_close_to_tell": 6}, "mean_difference": 0.0287, "mean_absolute_difference_as_percent_of_the_mean_size": 16.4, "mean_absolute_difference_in_changes_between_members_as_percent_of_their_mean_size": 32.2}, "RPBE against rev-vdW-DF2": {"on_each_member's_sign": {"agree": 7, "disagree": 1}, "on_each_pair's_order": {"agree": 16, "disagree": 3, "too_close_to_tell": 9}, "mean_difference": -0.05, "mean_absolute_difference_as_percent_of_the_mean_size": 46.9, "mean_absolute_difference_in_changes_between_members_as_percent_of_their_mean_size": 73.4}}}, {"quantity": "the barrier, as the rise from the reactants to the highest of them, the top and the products, in eV", "methods_and_checks": ["Plane-wave PAW DFT. rev-vdW-DF2 made the structures and vibrations, from starts that learned potentials proposed, and r²SCAN+rVV10, optB88-vdW and RPBE are single points on those structures. optB88-vdW is close kin to rev-vdW-DF2, so their agreement shows little, and RPBE has no dispersion, so it binds large fragments too weakly. A star marks what is adsorbed. Each fragment is alone in its cell on a clean face, where a film that grows is crowded and rough. Energies are electronic, with no zero-point energy unless they say so. Against 15 barriers of small molecules on Ru, Rh, Ir and NiAl, derived from measurements (three are those of functionals that match molecular beams, one of them RPBE), the mean absolute error was 0.41 eV (46% of the mean size) in rev-vdW-DF2, 0.50 (55%) in r²SCAN+rVV10, 0.35 (39%) in optB88-vdW and 0.16 (18%) in RPBE. On average rev-vdW-DF2 put the 7 from the gas 0.56 eV (77%) too low, the 5 splittings on the surface 0.29 eV (31%) too low and the 3 recombinations 0.28 eV (22%) too high. In rev-vdW-DF2, 29 differences between them of over 0.2 eV (0.87 on average) were 58% off, and 86% had the right sign. So rev-vdW-DF2 missed our pass mark (0.2 eV and 25%, with differences under 50% off and 85% right in sign). RPBE met it. Trends between faces are barely tested. No measured case had a halogen, a precursor or a large ligand, or was on Mo or a silicide. In all 26 whole reactions that were checked against tabulated enthalpies (of metal halides, carbonyls and RuO₄), all four methods put the way from the gaseous precursor to the film too far uphill, by a mean 1.6 to 1.9 eV a molecule (47% to 57% of the mean size). Their spread doesn't show this error, and how it's shared among the steps is unknown."], "members": [{"member": "Al₃Ta(110)", "rev-vdW-DF2": 0.02, "r²SCAN+rVV10": 0.03, "optB88-vdW": 0.01, "RPBE": 0.0}, {"member": "Al₃Ti(110)", "rev-vdW-DF2": 0.0, "r²SCAN+rVV10": 0.0, "optB88-vdW": 0.0, "RPBE": 0.0}, {"member": "D0₂₃-ZrAl₃(110)", "note": "On the lowest proposed path DFT found no saddle, and its start relaxed straight to the products.", "rev-vdW-DF2": 0.0, "r²SCAN+rVV10": 0.0, "optB88-vdW": 0.0, "RPBE": 0.0}, {"member": "IrAl(110)", "rev-vdW-DF2": 0.46, "r²SCAN+rVV10": 0.55, "optB88-vdW": 0.59, "RPBE": 0.7}, {"member": "RhAl(110)", "rev-vdW-DF2": 0.45, "r²SCAN+rVV10": 0.47, "optB88-vdW": 0.52, "RPBE": 0.56}, {"member": "RuAl(100)", "rev-vdW-DF2": 0.21, "r²SCAN+rVV10": 0.27, "optB88-vdW": 0.18, "RPBE": 0.15}, {"member": "RuAl(110)", "rev-vdW-DF2": 0.18, "r²SCAN+rVV10": 0.14, "optB88-vdW": 0.3, "RPBE": 0.38}, {"member": "γ-TiAl(110)", "rev-vdW-DF2": 0.01, "r²SCAN+rVV10": 0.02, "optB88-vdW": 0.0, "RPBE": 0.0}], "agreement": {"margin": 0.05, "all methods but RPBE": {"on_each_member's_sign": {"agree": 4, "disagree": 0, "too_close_to_tell": 4}, "on_each_pair's_order": {"agree": 20, "disagree": 1, "too_close_to_tell": 7}}, "all methods": {"on_each_member's_sign": {"agree": 4, "disagree": 0, "too_close_to_tell": 4}, "on_each_pair's_order": {"agree": 20, "disagree": 1, "too_close_to_tell": 7}}, "r²SCAN+rVV10 against rev-vdW-DF2": {"on_each_member's_sign": {"agree": 4, "disagree": 0, "too_close_to_tell": 4}, "on_each_pair's_order": {"agree": 20, "disagree": 0, "too_close_to_tell": 8}, "mean_difference": 0.0188, "mean_absolute_difference_as_percent_of_the_mean_size": 17.3, "mean_absolute_difference_in_changes_between_members_as_percent_of_their_mean_size": 20.4}, "optB88-vdW against rev-vdW-DF2": {"on_each_member's_sign": {"agree": 4, "disagree": 0, "too_close_to_tell": 4}, "on_each_pair's_order": {"agree": 20, "disagree": 0, "too_close_to_tell": 8}, "mean_difference": 0.0337, "mean_absolute_difference_as_percent_of_the_mean_size": 27.8, "mean_absolute_difference_in_changes_between_members_as_percent_of_their_mean_size": 32.3}, "RPBE against rev-vdW-DF2": {"on_each_member's_sign": {"agree": 4, "disagree": 0, "too_close_to_tell": 4}, "on_each_pair's_order": {"agree": 20, "disagree": 0, "too_close_to_tell": 8}, "mean_difference": 0.0575, "mean_absolute_difference_as_percent_of_the_mean_size": 48.1, "mean_absolute_difference_in_changes_between_members_as_percent_of_their_mean_size": 57.1}}}]}